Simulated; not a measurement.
{"formula": "Li2PtH6", "space_group": "Fm-3m", "property": "Seebeck coefficient against doping and temperature", "of": {"carriers": "electrons"}, "method": {"name": "Boltzmann equation at a constant relaxation time, on r²SCAN's bands with spin–orbit coupling", "program": "The DFT code and BoltzTraP2 26.3.1", "known_error": "In our only tests with gaps over 1 eV in r²SCAN, on three oxides and TiCoSb, whose gaps reach 2.2 eV, it fell short of all 14 measured coefficients, typically by a third."}, "notes": ["BoltzTraP2 interpolated the bands from 154 k-points that symmetry leaves distinct, and misses further points near the edges by about 1 meV.", "Each mass is that of one parabolic band with as many electrons and the same conductivity or Seebeck coefficient.", "While one sign of carrier conducts, the coefficient depends on how the relaxation time changes with energy, and not on its length. The second set of values has scattering in proportion to the density of states, which in doped crystals missed measurements by more, nearly always falling short, and sometimes had the wrong sign.", "The highest power factor is sought among the dopings of 10¹⁷ to 10²¹ per cm³ that give the coefficient the carriers' own sign, and leave the Fermi level within 0.5 eV of the gap.", "Doping only moves the Fermi level in the static crystal's bands, which is crude at 10²¹ per cm³. Phonon drag and polarons are left out, and whether the crystal can be so doped or so heated isn't calculated.", "The remaining notes are on the crystal's structure and ground state.", "The gap in r²SCAN is typically 20 to 30% too narrow, by our tests."], "values": {"net_doping_per_cm3": [1e+18, 1e+19, 1e+20, 1e+21], "seebeck_coefficient_microvolt_per_K": {"300 K": [-474, -279, -109, -26], "600 K": [-564, -367, -180, -52], "900 K": [-617, -419, -227, -76]}, "seebeck_coefficient_with_scattering_by_density_of_states_microvolt_per_K": {"300 K": [-425, -233, -78, -15], "600 K": [-516, -320, -140, -30], "900 K": [-569, -372, -183, -47]}, "conductivity_over_relaxation_time_1e18_per_ohm_m_s": {"300 K": [0.071, 0.71, 7.0, 64], "600 K": [0.069, 0.69, 6.9, 64], "900 K": [0.068, 0.68, 6.7, 63]}, "fermi_level_above_the_conduction_band_bottom_eV": {"300 K": [-0.08, -0.01, 0.08, 0.4], "600 K": [-0.21, -0.09, 0.06, 0.4], "900 K": [-0.36, -0.18, 0.02, 0.39]}, "conductivity_mass_in_electron_masses": {"300 K": [0.4, 0.4, 0.41, 0.44], "600 K": [0.41, 0.41, 0.41, 0.44], "900 K": [0.41, 0.41, 0.42, 0.45]}, "seebeck_mass_in_electron_masses": {"300 K": [0.86, 0.86, 0.86, 0.87], "600 K": [0.86, 0.86, 0.87, 0.88], "900 K": [0.87, 0.87, 0.87, 0.88]}, "highest_power_factor_over_relaxation_time_1e10_W_per_m_K2_s": {"300 K": 8.4, "600 K": 24, "900 K": 42}, "doping_at_that_power_factor_per_cm3": {"300 K": 7e+19, "600 K": 2e+20, "900 K": 4e+20}, "seebeck_coefficient_at_that_power_factor_microvolt_per_K": {"300 K": -130, "600 K": -132, "900 K": -134}, "gap_of_these_bands_eV": 3.28}, "structure": {"cell": {"a": 6.692}, "sites": [["Li", "8c", 0.25, 0.25, 0.25], ["Pt", "4a", 0, 0, 0], ["H", "24e", 0.2436, 0, 0]], "relaxed_in": "r²SCAN", "starting_structure": "a calculated one from the Materials Project"}, "ground_state": {"method": "r²SCAN", "program": "dft", "energy_above_hull_meV_per_atom": 0, "magnetic_order": "none"}, "notes_on_the_results": {"notes": ["The bands have a gap of 3.28 eV, against a gap of 3.34 eV without spin–orbit coupling.", "Within 0.3 eV of their bottom, the conduction bands have minima at X (3 valleys). Valleys with a barrier of under 15 meV between them count as one."]}, "run_times": {"this_property": ["r²SCAN+SOC single point with band energies (9 atoms, 5×5×5 k-mesh, bands at 29 k-points): 7 s on 4 vCPUs (AMD EPYC).", "r²SCAN+SOC single point with band energies, 2 runs (9 atoms, 5×5×5 k-mesh): 5 s (bands at 58 k-points) and 6 s (bands at 107 k-points) on 16 vCPUs (AMD EPYC).", "BoltzTraP2, band interpolation and Boltzmann transport (9 atoms, 4 bands, 154 irreducible k-points): 5 s on 4 vCPUs (AMD EPYC).", "BoltzTraP2, band interpolation and search for valleys (9 atoms, 4 bands, 154 irreducible k-points): 3 s on 4 vCPUs (AMD EPYC).", "Together these used 3.9 vCPU-minutes."]}}